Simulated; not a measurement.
{"formula": "Ba2AlF7", "space_group": "C2/c", "property": "Bader charges", "method": {"name": "r²SCAN, with Bader's analysis of the density", "program": "our DFT code", "known_error": "In our tests on over 100 crystals, our DFT code's and VASP's mean charges of an element differed by 0.01 e in the median, and by about 0.3 e at most, in perchlorates, where our DFT code's match a calculation with all the electrons."}, "notes": ["A Bader charge is not an oxidation state: in a salt it's usually smaller, and in an alloy it also counts how the atoms share the space.", "Our own script averages the atoms' charges, and gives any maximum of the density on a bond between two like atoms of a non-metal or metalloid to those atoms.", "The remaining notes are on the crystal's structure and ground state.", "The gap of a halide in r²SCAN is typically 25 to 35% too narrow, by our tests."], "structure": {"cell": {"a": 12.154, "b": 8.243, "c": 8.704, "beta": 132.98}, "sites": [["Ba", "8f", 0.1564, 0.1582, 0.218], ["Al", "4e", 0, 0.5865, 0.25], ["F", "4e", 0, 0.375, 0.25], ["F", "8f", 0.0951, 0.2929, 0.7113], ["F", "8f", 0.138, 0.0854, 0.4995], ["F", "8f", 0.1529, 0.4209, 0.028]], "relaxed_in": "r²SCAN", "starting_structure": "a calculated one from the Alexandria database"}, "values": {"mean_charges_e": {"Ba": 1.74, "Al": 2.62, "F": -0.87}, "mean_basin_volumes_Å3": {"Ba": 23.8, "Al": 3.2, "F": 15.5}}, "ground_state": {"method": "r²SCAN", "program": "our DFT code", "energy_above_hull_meV_per_atom": 78, "magnetic_order": "none"}, "run_times": {"this_property": ["Our DFT code, r²SCAN single point with Bader charges (20 atoms, 5×5×5 k-mesh): 12 s on 16 vCPUs (AMD EPYC)."]}}